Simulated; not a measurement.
{"formula": "Ti4Bi3", "space_group": "I-43d", "property": "relaxed structure and formation energy", "method": {"name": "r²SCAN", "program": "dft", "known_error": "On compounds other than oxides and halides in our tests, it missed measured formation enthalpies by 0.06 eV per atom and volumes by 1.6% on average. Its competing phases and elements may have used any of our builds. Put on one zero, their energies agreed within 0.13 meV per atom in nine of ten, but about one magnetic run in fifty ended in another state."}, "notes": ["A learned potential took the relaxation's first steps, and DFT finished it. No distortion of lower symmetry was looked for, except any that an order of spins or orbitals brings, so the crystal may be unstable against one.", "The hull is built from a list of measured and predicted phases of these elements, in the same method. Most of those were relaxed by a learned potential and then loosely by DFT, which in a few left the potential's cell as it was.", "In our tests the cohesive energies of 22 transition metals missed by 0.4 eV per atom on average, and a compound carries its elements' errors in proportion.", "Without spin–orbit coupling, which lowers free atoms of Tl, Pb, Bi and Po, the cohesive energy is too high.", "The states at the Fermi level are averaged over about 0.1 eV.", "The formation energy is relative to ω-Ti (lower in r²SCAN than its usual form) and rhombohedral Bi.", "Our list of phases has no other structure of this formula, so none was compared.", "r²SCAN can give a metal moments that are too large, or that the real one lacks, and can choose the wrong order."], "structure": {"cell": {"a": 8.504}, "sites": [["Ti", "16c", 0.0843, 0.0843, 0.0843], ["Bi", "12a", 0.375, 0, 0.25]], "relaxed_in": "r²SCAN", "before_relaxation": {"source": "a calculated one from the Open Quantum Materials Database", "space_group": "I-43d", "cell": {"a": 8.408}, "sites": [["Ti", "16c", 0.0833, 0.0833, 0.0833], ["Bi", "12a", 0.375, 0, 0.25]]}}, "values": {"formation_energy_eV_per_atom": -0.183, "energy_above_hull_meV_per_atom": 74, "cohesive_energy_eV_per_atom": 3.84, "band_gap_eV": 0.0, "states_at_fermi_level_per_eV_per_atom": 0.53, "unenhanced_sommerfeld_coefficient_mJ_per_K2_per_mol_of_atoms": 1.25, "density_g_per_cm3": 8.84, "volume_Å3_per_atom": 21.96, "magnetic_order": "antiferromagnetic", "kind_of_order_is_decided_in_this_method": true, "net_moment_μB_per_formula_unit": 0.0, "formation_energy_with_spin_orbit_eV_per_atom": -0.15, "band_gap_with_spin_orbit_eV": 0.0, "states_at_fermi_level_with_spin_orbit_per_eV_per_atom": 0.56, "dimensions_of_bonding": 3, "is_polar": false, "nearest_neighbours_Å": {"Ti–Bi": 2.93}, "neighbours": {"Ti": "6 Bi (3 at 2.93 and 3 at 2.95 Å) and 3 Ti at 3.16 Å", "Bi": "8 Ti (4 at 2.93 and 4 at 2.95 Å)"}, "shortest_distances_of_other_pairs_Å": {"Bi–Bi": 3.98}, "lowest_mixture_of_other_formulas": [{"formula": "Ti5Bi4", "space_group": "I4/m", "share_of_atoms": 0.857, "formation_energy_eV_per_atom": -0.259, "structure_is_from": "Alexandria"}, {"formula": "Ti2Bi", "space_group": "I4/mmm", "share_of_atoms": 0.143, "formation_energy_eV_per_atom": -0.248, "structure_is_from": "the Materials Project"}], "energy_above_that_mixture_meV_per_atom": 74}, "notes_on_the_results": {"notes": ["The values with spin–orbit coupling rest on a further run, with no atom moved and the spins started along c. All the others leave it out. In our tests on four compounds of Pb, formation energies lay 0.12 eV per atom below measured enthalpies on average without the coupling, and 0.03 below with it. The coupling's change in the states at the Fermi level is only rough, above all near a band's edge, since its tetrahedra aren't corrected for the bands' curvature.", "The relaxed crystal is itself among the listed phases, one built by analogy."]}, "run_times": {"relaxation_and_ground_state": ["The learned potential PET-MAD, first guess at the structure, which DFT may not use (14 atoms): 12 s on 4 vCPUs (Intel Xeon).", "r²SCAN single point, 8 runs (14 atoms): from 9 s (5×5×5 k-mesh, light settings) to 43 s (5×5×5 k-mesh, spin-polarised, light settings) on 4 vCPUs (AMD EPYC), summing to 2.6 min.", "r²SCAN single point, 14 runs (spin-polarised): from 12 s (28 atoms, 54 k-points, light settings) to 41 s (14 atoms, 5×5×5 k-mesh, light settings) on 16 vCPUs, summing to 4.8 min.", "r²SCAN relaxation, 5 runs (14 atoms, 5×5×5 k-mesh, spin-polarised): from 12 s (4 steps) to 23 s (5 steps) on 16 vCPUs, summing to 80 s.", "r²SCAN single point with band energies (14 atoms, 7×7×7 k-mesh, bands at 59 k-points, spin-polarised): 30 s on 16 vCPUs (AMD EPYC).", "r²SCAN single point with density of states (14 atoms, 4×4×4 k-mesh, 8×8×8 k-mesh for the density of states, spin-polarised): 12 s on 16 vCPUs (AMD EPYC).", "r²SCAN+SOC single point with density of states (14 atoms, 4×4×4 k-mesh, 8×8×8 k-mesh for the density of states): 77 s on 16 vCPUs (AMD EPYC).", "Together these used 2.4 vCPU-hours."]}}